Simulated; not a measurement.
{"formula": "Sr2Ca2Zn", "space_group": "I4/mmm", "property": "Bader charges", "method": {"name": "r²SCAN, with Bader's analysis of the density", "program": "our DFT code", "known_error": "In our tests on over 100 crystals, our DFT code's and VASP's mean charges of an element differed by 0.01 e in the median, and by about 0.3 e at most, in perchlorates, where our DFT code's match a calculation with all the electrons."}, "notes": ["A Bader charge is not an oxidation state: in a salt it's usually smaller, and in an alloy it also counts how the atoms share the space.", "Our own script averages the atoms' charges, and gives any maximum of the density on a bond between two like atoms of a non-metal or metalloid to those atoms."], "caution": "Some of these results are doubtful; see the notes after them.", "values": {"mean_charges_e": null}, "structure": {"cell": {"a": 3.954, "c": 25.477}, "sites": [["Sr", "4e", 0, 0, 0.4268], ["Ca", "4e", 0, 0, 0.1951], ["Zn", "2a", 0, 0, 0]], "relaxed_in": "r²SCAN", "starting_structure": "a calculated one from the Alexandria database"}, "ground_state": {"method": "r²SCAN", "program": "our DFT code", "energy_above_hull_meV_per_atom": 39, "magnetic_order": "ferromagnetic", "kind_of_order_is_decided_in_this_method": false}, "notes_on_the_results": {"notes": ["A run for this analysis departs from the ground state's: a moment differs by 0.17 μB. So one of the two isn't converged, or they are in different states. For that reason its figures, which follow, don't count as the crystal's values.", "Bader charges, in e, as each element's mean: Sr +1.09, Ca −0.22 and Zn −1.72.", "The atoms' regions have mean volumes, in Å³, of: Sr 26.9, Ca 50.0 and Zn 45.4.", "The remaining notes are on the crystal's structure and ground state.", "The magnetic order is undecided, since a rougher run with opposed spins, which are slight within the atomic spheres, ended near or below parallel spins and wasn't followed up. DFT often gives a metal weak moments that the real one lacks, so this one's may not be real."]}, "run_times": {"this_property": ["Our DFT code, r²SCAN single point with Bader charges (5 atoms, 484 k-points, spin-polarised): 86 s on 4 vCPUs (AMD EPYC)."]}}